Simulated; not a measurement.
{"formula": "LaNiRhGaAs", "space_group": "P4/nmm", "property": "plasma frequency and Fermi velocity", "method": {"name": "r²SCAN", "program": "The DFT code and BoltzTraP2 26.3.1", "known_error": "In our tests on 28 metals, its plasma frequencies missed the measured ones by 13% in the median and were mostly too high, most of all in the magnets Fe and FeSn, at 1.7 and 2.6 times the measured."}, "notes": ["BoltzTraP2 interpolated the bands from 288 irreducible k-points. The sums over the Fermi surface are at 300 K, without spin–orbit coupling. The plasma frequency is Drude's, unscreened. All electrons are taken to have one mean free path λ, which isn't calculated. Correlations that make electrons heavier are left out."], "structure": {"origin_choice": 2, "cell": {"a": 4.2, "c": 10.159}, "sites": [["La", "2c", 0.25, 0.25, 0.2352], ["Ni", "2a", 0.75, 0.25, 0], ["Rh", "2c", 0.25, 0.25, 0.6349], ["Ga", "2b", 0.75, 0.25, 0.5], ["As", "2c", 0.25, 0.25, 0.8809]], "relaxed_in": "r²SCAN", "starting_structure": "a calculated one from the Open Quantum Materials Database"}, "values": {"plasma_frequency_eV": 4.21, "rms_fermi_velocity_1e5_m_per_s": 3.89, "resistivity_times_mean_free_path_1e-16_ohm_m2": 11.9, "lowest_plasma_frequency_eV": 3.35, "highest_plasma_frequency_eV": 4.58, "resistivity_times_mean_free_path_along_best_axis_1e-16_ohm_m2": 10.7, "resistivity_times_mean_free_path_along_worst_axis_1e-16_ohm_m2": 15.5}, "ground_state": {"method": "r²SCAN", "program": "dft", "energy_above_hull_meV_per_atom": 121, "magnetic_order": "none"}, "notes_on_the_results": {"notes": ["The plasma frequency is 4.58 eV in the ab plane and 3.35 along c, with a root mean square of 4.21. On their own k-mesh, these sums have 0.81 states per eV and atom at the Fermi level.", "The resistivity times λ is 10.7 × 10⁻¹⁶ Ω m² in the ab plane and 15.5 along c, with a harmonic mean of 11.9."]}, "run_times": {"this_property": ["r²SCAN single point with band energies (10 atoms, 256 k-points, bands at 50 k-points): 46 s on 4 vCPUs (Intel Xeon).", "r²SCAN single point with band energies, 4 runs (10 atoms, 256 k-points): from 6 s (bands at 126 k-points) to 15 s (bands at 320 k-points) on 16 vCPUs (AMD EPYC), summing to 45 s.", "BoltzTraP2, band interpolation and Boltzmann transport, 3 runs (10 atoms, 8 bands): from 4 s (126 irreducible k-points) to 5 s (288 irreducible k-points) on 4 vCPUs (Intel Xeon), summing to 14 s.", "Together these used 16 vCPU-minutes."]}}